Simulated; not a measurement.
{"formula": "Cd3P2", "space_group": "P4_2/nmc", "property": "relaxed structure and ground state", "method": {"name": "r²SCAN-L", "program": "VASP 6.6.1", "in_general": "The crystal is relaxed with density functional theory in VASP, a plane-wave PAW code, using r²SCAN-L, a meta-GGA functional that takes the density's Laplacian in place of the orbitals' kinetic energy, with spin. DFT starts from a learned potential's guess (PET-MAD or PET-OMat) where that lies near the starting structure, and from the starting structure too where the guess goes far. A few collinear magnetic orders are tried wherever a moment survives, and the relaxation keeps the starting symmetry unless such an order lowers it. All this is at 0 K, for perfectly ordered crystals, without zero-point energy, spin–orbit coupling, a Hubbard U or long-range dispersion forces. VASP gives the energies, forces and stresses, and our own optimiser moves the atoms and the cell, with the stress corrected for the finite cutoff. With moments it converges badly in VASP at these settings. In our tests on 16 small magnets a tenth of its runs failed, and only four crystals had a result after four or more hours on 16 CPUs. Four elements that it doesn't take here converged in it to energies that seem too low by over 0.1 eV per atom, and a compound could do the same.", "caveats": ["In our tests this functional took one or more elements, which it isn't run on, to energies that seem too low by over 0.1 eV per atom. A compound could do the same.", "This is the tetragonal Cd₃P₂, of the Zn₃P₂ type. It has also been described as cubic."]}, "structure": {"origin_choice": 2, "cell": {"a": 8.828, "c": 12.353}, "sites": [["Cd", "8g", 0.25, 0.0407, 0.1318], ["Cd", "8g", 0.25, 0.508, 0.4006], ["Cd", "8g", 0.25, 0.535, 0.8496], ["P", "4c", 0.75, 0.25, 0.0091], ["P", "4d", 0.25, 0.25, 0.4894], ["P", "8f", 0.0086, 0.9914, 0.25]], "relaxed_in": "r²SCAN-L", "starting_structure": "a calculated one from the Materials Project", "before_relaxation": {"space_group": "P4_2/nmc", "origin_choice": 2, "cell": {"a": 8.803, "c": 12.35}, "sites": [["Cd", "8g", 0.25, 0.0389, 0.1323], ["Cd", "8g", 0.25, 0.5069, 0.4002], ["Cd", "8g", 0.25, 0.5353, 0.8505], ["P", "4c", 0.75, 0.25, 0.0078], ["P", "4d", 0.25, 0.25, 0.4909], ["P", "8f", 0.0075, 0.9925, 0.25]]}}, "values": {"volume_Å3_per_atom": 24.07, "density_g_per_cm3": 5.51, "formation_energy_eV_per_atom": -0.135, "band_gap_eV": 0.16, "least_direct_gap_eV": 0.16, "magnetic_order": "none"}, "notes_on_the_results": {"notes": ["Relaxed Cd₃P₂: space group P4_2/nmc, 40 atoms in the primitive cell, 24.07 Å³ per atom, 5.51 g/cm³", "Neighbours: Cd1 has 4 P (1 at 2.55, 2 at 2.62 and 1 at 3.10 Å) [CdP₄ tetrahedron, uneven bonds, angles 100 to 120°]. Cd2 has 4 P (1 at 2.52, 1 at 2.53 and 2 at 2.83 Å) [CdP₄ tetrahedron, uneven bonds, angles 98 to 122°]. Cd3 has 4 P (1 at 2.58, 2 at 2.62 and 1 at 3.05 Å) [CdP₄ tetrahedron, uneven bonds, angles 98 to 121°]. P1 has 6 Cd (2 at 2.52, 2 at 2.58 and 2 at 3.10 Å). P2 has 6 Cd (2 at 2.53, 2 at 2.55 and 2 at 3.05 Å). P3 has 6 Cd (4 at 2.62 and 2 at 2.83 Å). The shortest Cd–Cd distance is 3.35 Å.", "Formation energy: −0.135 eV per atom, from hcp Cd (space group P6_3/mmc) and black P (space group Cmce; measured enthalpies usually start from red P or else from white P, which lies higher).", "Magnetism: no moments survive from a start with parallel spins.", "Band gap (r²SCAN-L): 0.16 eV, direct, at Γ."]}, "run_times": {"this_calculation": ["The learned potential PET-MAD, first guess at the structure, which DFT may not use (40 atoms): 13 s on 4 vCPUs (AMD EPYC).", "VASP, r²SCAN-L single point, 3 runs (40 atoms): from 11 min (8 k-points, spin-polarised, light settings) to 88 min (36 k-points) on 16 vCPUs (AMD EPYC), summing to 1.9 h.", "The learned potential PET-OMat, finite-difference Hessian to precondition DFT's relaxation (40 atoms): 10 s on 4 vCPUs (AMD EPYC).", "VASP, r²SCAN-L relaxation (40 atoms, 18 k-points, 3 steps): 60 min on 16 vCPUs (AMD EPYC).", "VASP, r²SCAN-L single point with band energies (40 atoms, 36 k-points, bands at 39 k-points): 78 min on 16 vCPUs (AMD EPYC).", "Together these used 68 vCPU-hours."]}}